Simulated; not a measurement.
{"formula": "ZrVGe", "space_group": "P4/nmm", "property": "relaxed structure and formation energy", "method": {"name": "r²SCAN", "program": "dft", "known_error": "On magnetic metals in our tests, it missed measured formation enthalpies by 0.08 eV per atom and volumes by 2% on average. Its competing phases and elements may have used any of our builds. Put on one zero, their energies agreed within 0.13 meV per atom in nine of ten, but about one magnetic run in fifty ended in another state."}, "notes": ["A learned potential took the relaxation's first steps, and DFT finished it. No distortion of lower symmetry was looked for, except any that an order of spins or orbitals brings, so the crystal may be unstable against one.", "The hull is built from a list of measured and predicted phases of these elements, in the same method. Most of those were relaxed by a learned potential and then loosely by DFT, which in a few left the potential's cell as it was.", "In our tests the cohesive energies of 22 transition metals missed by 0.4 eV per atom on average, and a compound carries its elements' errors in proportion.", "The states at the Fermi level are averaged over about 0.1 eV.", "The formation energy is relative to ω-Zr (lower in r²SCAN than its usual form), bcc V and diamond Ge."], "caution": "Some of these results are doubtful; see the notes after them.", "structure": {"origin_choice": 2, "cell": {"a": 3.728, "c": 7.335}, "sites": [["Zr", "2c", 0.25, 0.25, 0.3609], ["V", "2a", 0.75, 0.25, 0], ["Ge", "2c", 0.25, 0.25, 0.7514]], "relaxed_in": "r²SCAN", "before_relaxation": {"source": "a calculated one from the Open Quantum Materials Database", "space_group": "P4/nmm", "origin_choice": 2, "cell": {"a": 3.721, "c": 7.34}, "sites": [["Zr", "2c", 0.25, 0.25, 0.3605], ["V", "2a", 0.75, 0.25, 0], ["Ge", "2c", 0.25, 0.25, 0.7529]]}}, "values": {"formation_energy_eV_per_atom": -0.755, "energy_above_hull_meV_per_atom": 0, "cohesive_energy_eV_per_atom": 5.5, "band_gap_eV": 0.0, "states_at_fermi_level_per_eV_per_atom": 0.43, "unenhanced_sommerfeld_coefficient_mJ_per_K2_per_mol_of_atoms": 1.02, "density_g_per_cm3": 7.0, "volume_Å3_per_atom": 16.99, "magnetic_order": "antiferromagnetic", "kind_of_order_is_decided_in_this_method": true, "net_moment_μB_per_formula_unit": 0.0, "dimensions_of_bonding": 3, "is_polar": false, "nearest_neighbours_Å": {"V–Ge": 2.61, "Zr–Ge": 2.76}, "neighbours": {"Zr": "5 Ge (4 at 2.76 and 1 at 2.86 Å), 4 V at 3.24 Å and 8 Zr (4 at 3.33 and 4 at 3.73 Å)", "V": "4 Ge at 2.61 Å, 4 V at 2.64 Å and 4 Zr at 3.24 Å [distorted cuboctahedron]", "Ge": "4 V at 2.61 Å and 5 Zr (4 at 2.76 and 1 at 2.86 Å)"}, "shortest_distances_of_other_pairs_Å": {"Ge–Ge": 3.73}, "lowest_mixture_of_other_formulas": [{"formula": "Zr3Ge2", "space_group": "P4/mbm", "share_of_atoms": 0.556, "formation_energy_eV_per_atom": -0.894, "structure_is_by_analogy": true}, {"formula": "V3Ge", "space_group": "Pm-3n", "share_of_atoms": 0.444, "formation_energy_eV_per_atom": -0.384, "structure_is_from": "the Materials Project"}], "energy_above_that_mixture_meV_per_atom": -87}, "notes_on_the_results": {"notes": ["Another structure of this formula, one from the Materials Project in space group I4/mmm, is level with the crystal, and has nearly the same volume.", "The relaxed crystal is itself among the listed phases, one built by analogy with a form of HfVGe.", "Only some starts reach its moments, and DFT often gives such a metal moments that the real one lacks, so this one's may not be real."]}, "run_times": {"relaxation_and_ground_state": ["The learned potential PET-OMat, first guess at the structure, which DFT may not use (6 atoms): 9 s on 4 vCPUs (AMD EPYC).", "r²SCAN single point, 12 runs: from 6 s (6 atoms, 100 k-points, spin-polarised) to 29 s (12 atoms, 256 k-points, spin-polarised, light settings) on 4 vCPUs (AMD EPYC), summing to 2.3 min.", "r²SCAN single point, 6 runs (spin-polarised): from 13 s (12 atoms, 216 k-points, light settings) to 24 s (24 atoms, 128 k-points, light settings) on 16 vCPUs (AMD EPYC), summing to 1.7 min.", "r²SCAN relaxation, 5 runs (spin-polarised): from 7 s (6 atoms, 384 k-points, 6 steps) to 23 s (12 atoms, 196 k-points, 6 steps) on 16 vCPUs (AMD EPYC), summing to 59 s.", "r²SCAN single point with band energies (12 atoms, 484 k-points, bands at 123 k-points, spin-polarised): 30 s on 16 vCPUs (AMD EPYC).", "Together these used 61 vCPU-minutes."]}}